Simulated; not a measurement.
{"formula": "CaMn2SnO6", "space_group": "R3", "property": "piezoelectric response", "method": {"name": "r²SCAN+U (U = 1.7 eV on Mn), from the Berry phases and stresses of strained cells, the Born charges and the vibrations at Γ, at 0 K, with those charges from Berry phases, and with the electronic permittivity in HSE06, in its magnetic order", "program": "dft", "known_error": "In our tests of r²SCAN on three crystals like wurtzite, d₃₃ was 2 to 20% from the measured one, and a soft crystal's coefficients, or those whose electrons' and atoms' parts largely cancel, can be much further off; none of those tests was on a magnet."}, "notes": ["Perturbation theory here doesn't take r²SCAN with spin, so the electronic permittivity, on which k² and g rest in part, is HSE06's. In our tests HSE06's electronic permittivity was 5% below the measured one in MnO, and 7 to 25% below PBEsol+U's in four oxides.", "The coefficients are the independent ones of one domain, in Voigt's notation, with x along a and y in the plane of a and b. e is for a held strain, and d for a free crystal. Both change sign in the inverted crystal.", "The values leave out spin–orbit coupling.", "The remaining notes are on the crystal's structure and ground state.", "In our tests on oxides, the gap in r²SCAN with a U missed measured ones by 0.5 eV on average, and was about as often too wide as too narrow.", "r²SCAN+U can choose the wrong magnetic order, or give one to a crystal that really has none."], "values": {"largest_longitudinal_e_C_per_m2": 1.19, "largest_longitudinal_d_pC_per_N": 7.4, "largest_shear_d_pC_per_N": 6.8, "size_of_hydrostatic_d_pC_per_N": 5.5, "largest_longitudinal_g_mV_m_per_N": 58.3, "largest_thickness_coupling_k2_percent": 6.1, "largest_shear_thickness_coupling_k2_percent": 2.8, "largest_clamped_film_e31f_C_per_m2": 0.37, "largest_harvesting_figure_GPa": 1.1, "e_C_per_m2": {"e11": -0.09, "e14": -0.23, "e15": 0.29, "e22": -0.1, "e31": 0.24, "e33": 1.19}, "d_pC_per_N": {"d11": -0.7, "d14": -3.5, "d15": 4.9, "d22": -0.2, "d31": -1.0, "d33": 7.4}, "elastic_constants_GPa": {"C11": 287, "C12": 138, "C13": 88.3, "C33": 184, "C44": 61.0, "C14": 7.9, "C15": 9.9}}, "structure": {"cell": {"a": 5.279, "c": 14.462}, "sites": [["Ca", "3a", 0, 0, 0], ["Mn", "3a", 0, 0, 0.213], ["Mn", "3a", 0, 0, 0.7265], ["Sn", "3a", 0, 0, 0.5197], ["O", "9b", 0.0372, 0.365, 0.7952], ["O", "9b", 0.0766, 0.7392, 0.2825]], "relaxed_in": "r²SCAN+U (U = 1.7 eV on Mn)", "starting_structure": "a calculated one from the Alexandria database"}, "ground_state": {"method": "r²SCAN+U", "program": "dft", "energy_above_hull_meV_per_atom": 58, "magnetic_order": "ferromagnetic"}, "notes_on_the_results": {"notes": ["The longitudinal e is largest in size along c, at +1.19 C/m². Of that, −0.02 comes from the electrons with the atoms held, and +1.21 from the atoms' shifts, to which the vibration at 214 cm⁻¹ (63% Ca and 33% O, by kinetic energy) gives +1.02.", "A plate's most nearly longitudinal thickness vibration has a coupling k² of up to 6.1%, with the plate's normal along c. Along it, the static permittivity with the cell held is 13.4, and the stiffness against stretching is 184 GPa. A shear thickness vibration's k² is up to 2.8%, with the normal along (x, y, z) = (−0.51, −0.51, 0.69). Its motion is along (x, y, z) = (0.12, 0.60, 0.79), with an e of 0.50 C/m² in size and a stiffness at zero field of 69.4 GPa. The static permittivity along that normal is 14.0.", "In a film that its substrate holds in the plane, the transverse coefficient e₃₁,f, which is the charge on its faces for a stretch in the plane, is up to 0.37 C/m² in size, with the film's normal along (x, y, z) = (−0.40, 0.91, 0.13). With that normal, e₃₁,f is +0.37 C/m² for a stretch along (x, y, z) = (0.75, 0.25, 0.61), against −0.08 for one across that. Of the +0.37, +0.27 comes from the electrons with the atoms held, and +0.10 from the atoms' shifts, to which the vibration at 259 cm⁻¹ (51% O, 29% Ca and 12% Mn, by kinetic energy) gives +0.29. The harvesting figure e₃₁,f²/ε is up to 1.1 GPa, with the normal along (x, y, z) = (−0.40, 0.91, 0.13), where the film's relative permittivity is 14.7.", "In size, the largest longitudinal d is 7.4 pC/N, along c. The largest voltage coefficient g of a plate with electrodes on its faces, which is d over the free crystal's permittivity, both along its normal, is 58.3 mV m/N, along c. The largest shear coefficient of any cut is 6.8 pC/N in size, with the field along (x, y, z) = (−0.54, −0.54, 0.64), and the shear in a plane that contains the field. The hydrostatic coefficient, which is the polarisation that an equal pressure on all sides gives, is 5.5 pC/N in size. For a field along the polar axis, in whichever sense gives the larger result, the least of the three principal strain coefficients is −1.0 pC/N.", "For comparison, the crystal was relaxed again and calculated wholly in PBEsol, with a U of 3.9 eV on Mn. Its volume there is 0.1% larger. Its gap on the k-mesh is then 0.82 eV. That gives a largest longitudinal e of 1.14 C/m² and d of 7.6 pC/N. That relaxation, and any run in PBEsol with phonons or Berry phases, count in this record's times, but not in its values."]}, "run_times": {"this_property": ["r²SCAN+U finite-difference Γ-point phonons with their ground state (10 atoms, 6×6×6 k-mesh, spin-polarised): 4.8 min on 16 vCPUs (Intel Xeon).", "r²SCAN+U single point with Berry-phase polarisation, 2 runs (10 atoms, 7×7×7 k-mesh, spin-polarised): 30 to 36 s each on 4 vCPUs (Intel Xeon).", "r²SCAN+U single point with Berry-phase polarisation, 24 runs (10 atoms, 7×7×7 k-mesh, spin-polarised): 12 to 41 s each on 16 vCPUs, summing to 10 min.", "HSE06 single point (10 atoms, 4×4×4 k-mesh, spin-polarised): 17 s on 16 vCPUs (AMD EPYC).", "HSE06 DFPT permittivity and Born charges with their ground state (10 atoms, 4×4×4 k-mesh, further k-points of its own for the field's response, spin-polarised): 3.4 min on 16 vCPUs (Intel Xeon).", "PBEsol+U single point, 3 runs (10 atoms, spin-polarised): from 6 s (98 k-points) to 21 s (7×7×7 k-mesh) on 4 vCPUs, summing to 45 s.", "PBEsol+U relaxation (10 atoms, 196 k-points, spin-polarised, 6 steps): 8 s on 16 vCPUs (AMD EPYC).", "PBEsol+U single point with band energies, 2 runs (10 atoms, 7×7×7 k-mesh, spin-polarised): 14 s (bands at 15 k-points) and 35 s (bands at 175 k-points) on 4 vCPUs.", "PBEsol+U DFPT Γ-point phonons, permittivity and Born charges with their ground state (10 atoms, 6×6×6 k-mesh, further k-points of its own for the field's response, spin-polarised): 1.9 min on 16 vCPUs (Intel Xeon).", "PBEsol+U single point with Berry-phase polarisation, 5 runs (10 atoms, 9×9×9 k-mesh, spin-polarised): 16 to 32 s each on 16 vCPUs, summing to 2.1 min.", "Together these used 6.2 vCPU-hours."]}}